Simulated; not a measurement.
{"title": "Selective deposition: RuO₄ [ruthenium tetroxide] on a layer of the inhibitor BuNH₂ [butylamine] on bare Cu(111)", "layer": {"each_molecule_binds_by": "BuNH₂ → C₄H₁₀N* + ½ H₂", "molecules_in_the_full_cell": 9, "molecules_per_nm2": 6.1, "note": "The layer is taken as given here, whether or not it would form and last at a process's temperature."}, "notation": "A star marks what is bound to the surface, and an inhibitor's group is written as its formula in square brackets.", "series": [{"series": "Selective deposition: RuO₄ [ruthenium tetroxide] on a layer of BuNH₂ [butylamine] on each surface", "what_changes": "the surface"}, {"series": "Selective deposition: each precursor on a layer of BuNH₂ [butylamine] on bare Cu(111)", "what_changes": "the precursor"}, {"series": "Selective deposition: RuO₄ [ruthenium tetroxide] on a layer of each inhibitor on bare Cu(111)", "what_changes": "the inhibitor"}], "method": {"slab": "The slab was cut from the bulk crystal, with 4 atomic layers. The lowest 2 are held at the bulk's places. Its pattern was then repeated in a wider cell. Learned potentials proposed the layer's packing. For this record DFT relaxed all but the 54 held atoms of the slab's 243 (Cu₁₀₈C₃₆H₉₀N₉), in a periodic cell of 13.08 by 13.08 Å at 120° (1.48 nm²) that is 30 Å high. Those atoms and that height are the full layer's.", "dft": "Plane-wave PAW DFT, with a cutoff of 540 eV (around which the plane waves fade out), a 2×2 mesh of k-points shifted from Γ by 0.5 and 0.5 of a step, Gaussian smearing of 0.2 eV and a dipole correction. Each gas is one molecule in a box, at the same cutoff. Structures were converged on r²SCAN+rVV10's own forces, to 0.05 eV/Å, or at worst 0.1, unless a doubt says otherwise, by our optimiser, in which a learned potential only chooses the next point. Each energy is then a single point with a search for lower electronic states, magnetic ones included. The values in optB88-vdW and rev-vdW-DF2 are such single points on r²SCAN+rVV10's structures, and not those methods' own minima or saddles.", "search": "The structures were proposed by the potential PET-MAD (PET-MAD-S 1.6, learned from r²SCAN without spin), with D3(BJ) added. For binding, the whole precursor was dropped on the layer from up to 22 starts, and the lowest were briefly annealed with the layer. A reaction's own start counts as bound too, unless the potential's way in to it has a hump that would hinder it. A lower start behind such a hump is noted, or listed as a reaction if it binds by over 1.8 eV. Each search's energies count from the lowest, in DFT, of a few forms of the layer alone, among them any lower one that it had itself made. These reactions were searched, unless a note says otherwise: the sort that is fastest on the clean face and up to two others, at the roomiest places that the layer leaves, and the likeliest of a few sorts of attack on the inhibitor. For each, the precursor was lowered into the layer from up to 22 starts, held with its bonds half made, and annealed. The lowest structures were climbed to saddles, or scanned along those bonds. Where the top was low, the precursor was also drawn back out by stages, to look for a higher point on its way in. DFT then converged the best path's top and its products, but didn't follow the path between them. A saddle has a negative curvature in DFT along the reacting bonds, and may have soft unstable motions besides. Where none was reached, the top is a structure that springs held, without the springs' energy, which can lie above or below the true saddle. Where the way in has a top too, the values are for the one whose free energy at 500 K is estimated to be higher, and each rate takes whichever is higher by its own method and temperature. A second learned potential also annealed some of the best structures, and its structure is used where DFT found that clearly lower. A lower pose or path, or another reaction altogether, may exist.", "warnings": "The optimiser's points go through the program's interface for dynamics, which can warn of a trajectory's energy whenever the search jumps to an unrelated structure. A real change of electronic state at a given structure shows against its single point, and is then listed as a doubt.", "states": "All of these are r²SCAN+rVV10's, unless a key names another method. An atom's number is its place in the cell, and a bonded neighbour is any atom within about 1.3 times the sum of the covalent radii, which at a saddle can be a mere contact. Energies count from the surface before the step, with any arriving gas far away. Atoms' moments are Hirshfeld's. The dipole is the whole cell's, and is positive where its positive end is on top. The room above a site is the mean distance to the inhibitors' nearest heavy atom from points 1.5, 3 and 4.5 Å above it, each counted up to 6 Å. Positions are those of the precursor and the atoms that hold it, with the vacuum along +z.", "rates": "Rates are by transition-state theory, from each named method's energies on r²SCAN+rVV10's structures, with a value for each temperature. The spread is the range of the methods' logarithms. rev-vdW-DF2 and optB88-vdW are close kin, so their agreement shows little. Gases are ideal, with their translation, rigid rotation, symmetry number and spin. Vibrations from the clean face are r²SCAN+rVV10's harmonic ones for the same sort of state without the inhibitor, so they leave out any entropy that crowding takes. Estimated vibrations come from a rule of ours, which turns a gas's rigid motions into soft vibrations and is fitted to calculated ones, so their prefactors are only typical ones. On 919 calculated states, most of them outside that fit, it misses the free energy's thermal part by 12% on average (about 13-fold in a rate at 280 °C), and by far more with bulky ligands, so it's shifted to match a like calculated state where there is one. Every site is taken to cover 0.2 nm², to match the calculated one, to ignore its neighbours and to trap each molecule that strikes it while it's empty. Desorption follows from that by detailed balance. “At once” marks a constant over kT/h, about 10¹³ s⁻¹, where this theory fails and no spread is given. A reaction's rate is how fast an unreacted site is converted for good, if that were its only reaction. A product can fall back until its by-product leaves, or until a further step uses it up, which is assumed to take a second. Only the time that a site spends unreacted is counted, unless a reaction's note says otherwise, so a rate can exceed that step's. The rate includes the wait for a molecule, so it can't exceed the collisions, and methods that all reach that limit may still differ on the barrier. Tunnelling, other conformers and a weakly bound molecule's free gliding are left out, so the spread isn't the whole error. These are single steps on an ideal face, and not rates of growth. An unbonded top on the way in has a loose molecule's estimate, plus 0.14 eV at 500 K, which is the mean excess of six such tops' own vibrations on oxides."}, "known_errors": ["This method's transition states missed our check against measurements: r²SCAN+rVV10 put 18 of 19, mostly of small molecules on silicon and metals, lower against the gas than experiments do, and was off by 0.38 eV on average (76% of their mean size, or 3.7 decades in a rate at 250 °C), and rev-vdW-DF2 by 0.30 eV (59%). A second check judged r²SCAN+rVV10's mean errors by pass marks that we fixed beforehand. Its measurements are mostly of small molecules, and its desorptions mostly of weakly bound ones, near 200 K. The 55 free-energy barriers to desorption from metals were 22% off, mostly too high, which passes, but is no better than guessing one value for all (rev-vdW-DF2 was 30% off, mostly too low, and misses). Without Au and Ag r²SCAN+rVV10's error is 32%, which would miss. The 31 on bare oxides and graphite were 18% off, which passes (rev-vdW-DF2 was 29% off, and misses). The 20 prefactors of desorption were 1.5 decades off, mostly too high, which only just passes, but is no better than guessing one value for all. The 16 free-energy barriers to a first reaction on metals were 26% off, mostly too low, which misses (rev-vdW-DF2 was 26% off, mostly too low, and misses). The 14 free-energy barriers to a layer's decomposition on metals were 51% off, mostly too high, which misses, and is no better than guessing one value for all (rev-vdW-DF2 was 50% off, and misses). The worst was four times too high, in a perfect layer that left its fragments no free site, and 3 more layers gave no value. The 10 chances that a precursor reacts at a collision were 4.2 decades off, too high in 8, which misses, and is no better than guessing one value for all (rev-vdW-DF2 was 4.0 decades off, too high in 8, and misses). About half of those references are our estimates from the dose that saturates a face, whereas the calculation is for its best site. The 12 chances that H₂ or CH₄ reacts at a collision with a metal were 1.6 decades off, too high in 12, which passes (rev-vdW-DF2 was 1.0 decades off, too high in 10, and passes). The 43 full layers' densities were 27% off, which misses. On metals the outcome was right for 42 of 43 molecules that react on heating, and 18 of 27 that leave whole, which misses. Another 5 of its slowest cases hadn't ended. No rate was checked for a precursor of Mo, Ru or Hf, on a native oxide, or for any precursor on a layer.", "The layer is one packing in a small periodic cell, on an ideal slab, and a missing molecule repeats in every cell. A real layer has a range of gaps, and boundaries and dirt, and can spread aside to make room. A co-reactant can also change it, as by hydrolysing a silane's remaining ligands. So these numbers don't say whether a real film grows. No barrier in a layer has been checked against a measurement.", "Forty cases on layers were searched again, from another seed and with twice the effort. In r²SCAN+rVV10, 76 bound states moved by 0.06 eV on average (5% of the binding), and three were lower by 0.2 to 0.9 eV. 126 reactions' tops moved by 0.15 eV (13% of their mean distance from the gas's level): 12 were lower by 0.2 to 1.3 eV, and 14 higher by 0.2 to 1.0. So the fastest rate at 250 °C moved over a hundredfold on 17 of 75 faces. Both searches share their potentials and their rules for sites, and can miss the same path.", "Outside the rates, energies are electronic ones, extrapolated to no smearing, with no zero-point, thermal or entropy terms and no spin–orbit coupling. They hold for this slab and coverage, and the slab's size wasn't varied for this case.", "These are calculated steps on ideal slabs, and no forecast of whether or where a film grows, even where the methods agree. A rule that we built on such steps called 22 of 50 published cases of selective deposition rightly (44%), where always saying “no selectivity” gets 25."], "on_the_full_layer": {"the_layer_alone": {"room_above_the_roomiest_site_Å": 1.5, "work_function_eV": 3.0, "dipole_e_Å": 1.59}, "binding": {"doubts": ["Some of these results are doubtful; see the notes after them."], "value": {"quantity": "adsorption energy of the whole precursor, which is negative where it binds", "eV": {"r²SCAN+rVV10": -0.85, "optB88-vdW": -0.85, "rev-vdW-DF2": -0.74}, "agreement": "The slab's 3 methods with dispersion agree on the sign, and span 0.11 eV, or 13% of r²SCAN+rVV10's value."}, "held_by": "the charge that it has traded with the surface, with no bond or hydrogen bond, going by distances", "shortest_distances_Å": {"its O to an inhibitor's H": 2.43}, "height_of_its_Ru_above_the_undisturbed_layer's_highest_heavy_atom_Å": 3.0, "bader_charge_of_the_bound_molecule_e": -0.44, "notes_on_the_results": {"doubts": ["The whole precursor binds more strongly once it has entered between the inhibitors, which is listed as a reaction.", "The bound precursor is partly or wholly an ion, with no bond to the face or the layer. Such ions repel, so this binding holds only for about one to a cell, and doesn't show that they would fill the sites. No hybrid checked that transfer of charge, which semilocal functionals tend to overstate."]}}, "reactions": [{"sort": "scission of its Ru–O bond", "equation": "RuO₄ → RuO₃* + O*"}, {"sort": "an attack at a C–H bond of the inhibitor's, whose carbon is bonded to C", "equation": "[C₄H₉N]H* + RuO₄ → [C₄H₉N]ORuO₂(OH)*"}, {"sort": "the whole precursor's entry between the inhibitors, to bind there", "equation": "RuO₄ → RuO₄*, between the inhibitors"}], "rates": {"celsius": [150, 250, 350], "gas_pressure_Pa": 10, "log10_collisions_with_a_site_per_second": [4.3, 4.3, 4.2], "the_whole_molecule": {"vibrations": "estimated", "entropy_of_adsorption_J_per_mol_K_at_250_C_and_1_bar": -141, "desorption": {"log10_prefactor_per_second_at_250_C": 15.4, "arrhenius_activation_energy_eV_at_250_C": {"r²SCAN+rVV10": 0.74, "rev-vdW-DF2": 0.62, "optB88-vdW": 0.73}, "log10_rate_constant_per_second": {"r²SCAN+rVV10": [6.6, 8.3, 9.4], "rev-vdW-DF2": [8.0, 9.4, 10.4], "optB88-vdW": [6.6, 8.3, 9.4], "spread": [1.4, 1.1, 1.0]}}, "log10_share_of_sites_taken_if_it_did_not_react": {"r²SCAN+rVV10": [-2.3, -4.0, -5.2], "rev-vdW-DF2": [-3.7, -5.2, -6.1], "optB88-vdW": [-2.3, -4.1, -5.2], "spread": [1.4, 1.2, 0.9]}}, "reactions": [{"equation": "RuO₄ → RuO₃* + O*"}, {"equation": "[C₄H₉N]H* + RuO₄ → [C₄H₉N]ORuO₂(OH)*, where the inhibitor's group is in square brackets", "vibrations": "estimated", "over_its_transition_state_from_the_bound_molecule": {"log10_prefactor_per_second_at_250_C": 11.6, "arrhenius_activation_energy_eV_at_250_C": {"r²SCAN+rVV10": 1.2, "rev-vdW-DF2": 1.17, "optB88-vdW": 1.2}, "log10_rate_constant_per_second": {"r²SCAN+rVV10": [-2.7, 0.0, 1.9], "rev-vdW-DF2": [-2.3, 0.3, 2.1], "optB88-vdW": [-2.7, 0.0, 1.9], "spread": [0.4, 0.3, 0.2]}}, "log10_reverse_rate_constant_per_second": {"r²SCAN+rVV10": [-6.8, -3.2, -0.7], "rev-vdW-DF2": [-3.8, -0.7, 1.4], "optB88-vdW": [-4.1, -1.0, 1.2], "spread": [3.0, 2.5, 2.1]}, "log10_chance_that_a_colliding_molecule_reacts_before_it_leaves": {"r²SCAN+rVV10": [-9.3, -8.3, -7.6], "rev-vdW-DF2": [-10.3, -9.2, -9.7], "optB88-vdW": [-9.3, -8.3, -8.8], "spread": [1.0, 0.9, 2.1]}, "log10_rate_per_site_per_second_if_it_were_the_only_reaction": {"r²SCAN+rVV10": [-5.0, -4.0, -3.4], "rev-vdW-DF2": [-6.0, -4.9, -5.4], "optB88-vdW": [-5.0, -4.1, -4.5], "spread": [1.0, 0.9, 2.0]}}, {"equation": "RuO₄ → RuO₄*, between the inhibitors"}]}}, "on_the_layer_with_one_molecule_missing": {"the_layer_alone": {"room_above_the_roomiest_site_Å": 3.0, "work_function_eV": 3.1, "dipole_e_Å": 1.51}, "binding": {"value": {"quantity": "adsorption energy of the whole precursor, which is negative where it binds", "eV": {"r²SCAN+rVV10": -3.59, "optB88-vdW": -2.87, "rev-vdW-DF2": -2.62}, "agreement": "The slab's 3 methods with dispersion agree on the sign, and span 0.97 eV, or 27% of r²SCAN+rVV10's value."}, "held_by": "bonding of its O to the face's Cu, bonding of its Ru to the face's Cu and hydrogen bonding of its O to an inhibitor's H", "shortest_distances_Å": {"its O to the face's Cu": 1.93}, "height_of_its_Ru_above_the_undisturbed_layer's_highest_heavy_atom_Å": -4.0, "bader_charge_of_the_bound_molecule_e": -1.86}, "reactions": [{"sort": "scission of its Ru–O bond", "equation": "RuO₄ → RuO₃* + O*"}], "not_searched": ["No further reaction was searched, since in the learned potential the precursor reacts freely with the face itself."], "note_on_the_rates": "The bound precursor hardly leaves at these temperatures, so its metal is taken up however slowly it then reacts.", "rates": {"celsius": [150, 250, 350], "gas_pressure_Pa": 10, "log10_collisions_with_a_site_per_second": [4.3, 4.3, 4.2], "the_whole_molecule": {"vibrations": "estimated", "entropy_of_adsorption_J_per_mol_K_at_250_C_and_1_bar": -172, "desorption": {"log10_prefactor_per_second_at_250_C": 17.0, "arrhenius_activation_energy_eV_at_250_C": {"r²SCAN+rVV10": 3.57, "rev-vdW-DF2": 2.61, "optB88-vdW": 2.86}, "log10_rate_constant_per_second": {"r²SCAN+rVV10": [-25.6, -17.4, -11.9], "rev-vdW-DF2": [-14.0, -8.1, -4.1], "optB88-vdW": [-17.0, -10.5, -6.1], "spread": [11.6, 9.3, 7.8]}}, "log10_share_of_sites_taken_if_it_did_not_react": {"r²SCAN+rVV10": [0.0, 0.0, 0.0], "rev-vdW-DF2": [0.0, 0.0, 0.0], "optB88-vdW": [0.0, 0.0, 0.0], "spread": [0.0, 0.0, 0.0]}}, "reactions": [{"equation": "RuO₄ → RuO₃* + O*"}]}}, "run_times": ["annealing of the layer with the learned potential PET-MAD and D3(BJ), 2 runs (228 to 243 atoms): 714 to 738 s each on 16 vCPUs (AMD EPYC).", "search for the precursor's poses on the layer with the learned potential PET-MAD and D3(BJ), 2 runs (233 to 248 atoms): 731 to 852 s each on 16 vCPUs (AMD EPYC, Intel Xeon).", "search for the precursor's reaction in the layer with the learned potential PET-MAD and D3(BJ), 3 runs (233 to 248 atoms): 2,030 to 5,298 s each on 16 vCPUs (AMD EPYC, Intel Xeon).", "r²SCAN+rVV10 relaxation of a molecule in the DFT code, with the learned potential PET-MAD choosing the steps (5 atoms): 27 s on 8 vCPUs (AMD EPYC).", "r²SCAN+rVV10 single point of a molecule in the DFT code, with a search for lower electronic states (5 atoms): 35 s on 8 vCPUs (AMD EPYC).", "r²SCAN+rVV10 relaxation, with the learned potential PET-MAD choosing the steps, 14 runs (228 to 248 atoms): 83 to 1,566 s each on 16 vCPUs (AMD EPYC, Intel Xeon).", "anneals by molecular dynamics, and relaxations with a learned potential, and not DFT, 8 runs (233 to 248 atoms): 87 to 267 s each on one shared H100.", "r²SCAN+rVV10 single point, with a search for lower electronic states, 11 runs (228 to 248 atoms): 1,395 to 6,918 s each on 16 vCPUs (AMD EPYC, Intel Xeon).", "r²SCAN+rVV10 held relaxation, with the learned potential PET-MAD choosing the steps (248 atoms): 276 s on 16 vCPUs (AMD EPYC).", "r²SCAN+rVV10 held relaxation, with the learned potential PET-MAD choosing the steps (248 atoms): 785 s on 32 vCPUs (AMD EPYC).", "r²SCAN+rVV10 single point, with a search for lower electronic states, 7 runs (233 to 248 atoms): 563 to 2,076 s each on 32 vCPUs (AMD EPYC, Intel Xeon).", "r²SCAN+rVV10 relaxation, with the learned potential PET-MAD choosing the steps, 3 runs (233 to 248 atoms): 1,104 to 1,924 s each on 32 vCPUs (AMD EPYC, Intel Xeon).", "r²SCAN+rVV10 search for a saddle in the DFT code, with the learned potential PET-MAD choosing the steps, 5 runs (233 to 248 atoms): 805 to 13,230 s each on 16 vCPUs (AMD EPYC, Intel Xeon).", "r²SCAN+rVV10 search for a saddle in the DFT code, with the learned potential PET-MAD choosing the steps, 2 runs (233 to 248 atoms): 7,082 to 9,307 s each on 32 vCPUs (Intel Xeon).", "a run of the DFT code that needed more memory, 3 runs (248 atoms): 428 to 4,114 s each on 16 vCPUs (AMD EPYC, Intel Xeon).", "rev-vdW-DF2 single point, with a search for lower electronic states, 2 runs (228 to 243 atoms): 653 to 3,121 s each on 16 vCPUs (AMD EPYC, Intel Xeon).", "optB88-vdW single point, with a search for lower electronic states, 2 runs (228 to 243 atoms): 736 to 1,077 s each on 16 vCPUs (AMD EPYC).", "rev-vdW-DF2 single point of a molecule in the DFT code, with a search for lower electronic states (5 atoms): 14 s on 8 vCPUs (AMD EPYC).", "optB88-vdW single point of a molecule in the DFT code, with a search for lower electronic states (5 atoms): 13 s on 8 vCPUs (AMD EPYC).", "rev-vdW-DF2 single point, with a search for lower electronic states, 10 runs (233 to 248 atoms): 623 to 2,438 s each on 32 vCPUs (AMD EPYC, Intel Xeon).", "optB88-vdW single point, with a search for lower electronic states, 10 runs (233 to 248 atoms): 477 to 3,020 s each on 32 vCPUs (AMD EPYC, Intel Xeon)."]}